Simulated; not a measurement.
{"series": "recombinative desorption, as the crystal changes (reaction: F* + H* → HF(g); face: (110); cover of the other sites: H; site: two bonded surface atoms)", "what_changes": "the crystal", "about": "These values are gathered from the members' own records, and the series may have further members that aren't given here. A pair of members is compared in the methods that have both. The methods disagree on it if two put it in opposite orders, each by more than any stated margin, and it's otherwise too close to tell if one is within that margin. Signs are counted likewise. A percentage is null where the mean size is within the margin. Agreement between methods doesn't show that they're right.", "quantities": [{"quantity": "the barrier from the lowest earlier minimum on the surface to the saddle, in eV", "methods_and_checks": ["Plane-wave PAW DFT on slabs in the DFT code, with no zero-point terms. A learned potential proposed the structures, r²SCAN+rVV10 converged them, and any other method is a single point on those. This sort of step missed our check against measurements. Against 6 measured barriers to the desorption of H₂ from Si, Ge and diamond, and of HCl and HBr from Ge, with zero-point terms added and the lowest of our mechanisms for each, r²SCAN+rVV10 was off by 0.33 eV on average (15% of their mean size), and too high in 4. On the same structures the error was 0.34 eV (15%) in HSE06-D3(BJ), 0.43 eV (19%) in rev-vdW-DF2, 0.49 eV (21%) in RPBE. Of 8 differences over 0.3 eV between those cases, r²SCAN+rVV10 had the right sign in 8, and was off by 0.63 eV (39%) on average. Most of the references rest on desorption peaks with an assumed prefactor, and are uncertain by about 15%. The largest misses, on diamond, are each for one mechanism. RPBE has no dispersion term, so can put a state that dispersion binds, as it does a large adsorbed molecule, far too high. The methods' agreement is therefore also counted without it. A value “on a cluster” is a hybrid's on the slab, corrected to the named method on a cluster that is cut from it, and so isn't independent of that hybrid's."], "members": [{"member": "Ge, at two bonded surface atoms (Ge–F and Ge–H)", "r²SCAN+rVV10": 2.09, "CCSD(T) on a cluster": 2.31, "HSE06-D3(BJ)": 2.16, "rev-vdW-DF2": 1.88, "RPBE": 1.97, "ωB97M-V on a cluster": 2.28}, {"member": "Si, at two bonded surface atoms (Si–F and Si–H)", "r²SCAN+rVV10": 3.09, "CCSD(T) on a cluster": 3.24, "HSE06-D3(BJ)": 3.01, "rev-vdW-DF2": 2.89, "RPBE": 2.9, "ωB97M-V on a cluster": 3.15}], "agreement": {"margin": 0.03, "all methods but CCSD(T) on a cluster and RPBE and ωB97M-V on a cluster": {"on_each_member's_sign": {"agree": 2, "disagree": 0}, "on_each_pair's_order": {"agree": 1, "disagree": 0}}, "all methods": {"on_each_member's_sign": {"agree": 2, "disagree": 0}, "on_each_pair's_order": {"agree": 1, "disagree": 0}}, "HSE06-D3(BJ) against r²SCAN+rVV10": {"on_each_member's_sign": {"agree": 2, "disagree": 0}, "on_each_pair's_order": {"agree": 1, "disagree": 0}, "mean_difference": -0.005, "mean_absolute_difference_as_percent_of_the_mean_size": 2.9, "mean_absolute_difference_in_changes_between_members_as_percent_of_their_mean_size": 15.0}, "rev-vdW-DF2 against r²SCAN+rVV10": {"on_each_member's_sign": {"agree": 2, "disagree": 0}, "on_each_pair's_order": {"agree": 1, "disagree": 0}, "mean_difference": -0.205, "mean_absolute_difference_as_percent_of_the_mean_size": 7.9, "mean_absolute_difference_in_changes_between_members_as_percent_of_their_mean_size": 1.0}, "CCSD(T) on a cluster against r²SCAN+rVV10": {"on_each_member's_sign": {"agree": 2, "disagree": 0}, "on_each_pair's_order": {"agree": 1, "disagree": 0}, "mean_difference": 0.185, "mean_absolute_difference_as_percent_of_the_mean_size": 7.1, "mean_absolute_difference_in_changes_between_members_as_percent_of_their_mean_size": 7.0}, "RPBE against r²SCAN+rVV10": {"on_each_member's_sign": {"agree": 2, "disagree": 0}, "on_each_pair's_order": {"agree": 1, "disagree": 0}, "mean_difference": -0.155, "mean_absolute_difference_as_percent_of_the_mean_size": 6.0, "mean_absolute_difference_in_changes_between_members_as_percent_of_their_mean_size": 7.0}, "ωB97M-V on a cluster against r²SCAN+rVV10": {"on_each_member's_sign": {"agree": 2, "disagree": 0}, "on_each_pair's_order": {"agree": 1, "disagree": 0}, "mean_difference": 0.125, "mean_absolute_difference_as_percent_of_the_mean_size": 4.8, "mean_absolute_difference_in_changes_between_members_as_percent_of_their_mean_size": 13.0}}}, {"quantity": "the largest rise on the whole way from the reactants to the products, any desorption included, in eV", "methods_and_checks": ["Plane-wave PAW DFT on slabs in the DFT code, with no zero-point terms. A learned potential proposed the structures, r²SCAN+rVV10 converged them, and any other method is a single point on those. This sort of step missed our check against measurements. Against 6 measured barriers to the desorption of H₂ from Si, Ge and diamond, and of HCl and HBr from Ge, with zero-point terms added and the lowest of our mechanisms for each, r²SCAN+rVV10 was off by 0.33 eV on average (15% of their mean size), and too high in 4. On the same structures the error was 0.34 eV (15%) in HSE06-D3(BJ), 0.43 eV (19%) in rev-vdW-DF2, 0.49 eV (21%) in RPBE. Of 8 differences over 0.3 eV between those cases, r²SCAN+rVV10 had the right sign in 8, and was off by 0.63 eV (39%) on average. Most of the references rest on desorption peaks with an assumed prefactor, and are uncertain by about 15%. The largest misses, on diamond, are each for one mechanism. RPBE has no dispersion term, so can put a state that dispersion binds, as it does a large adsorbed molecule, far too high. The methods' agreement is therefore also counted without it. A value “on a cluster” is a hybrid's on the slab, corrected to the named method on a cluster that is cut from it, and so isn't independent of that hybrid's."], "members": [{"member": "Ge, at two bonded surface atoms (Ge–F and Ge–H)", "r²SCAN+rVV10": 2.09, "CCSD(T) on a cluster": 2.31, "HSE06-D3(BJ)": 2.16, "rev-vdW-DF2": 1.88, "RPBE": 1.97, "ωB97M-V on a cluster": 2.28}, {"member": "Si, at two bonded surface atoms (Si–F and Si–H)", "r²SCAN+rVV10": 3.31, "CCSD(T) on a cluster": 3.24, "HSE06-D3(BJ)": 3.08, "rev-vdW-DF2": 3.01, "RPBE": 2.9, "ωB97M-V on a cluster": 3.26}], "agreement": {"margin": 0.03, "all methods but CCSD(T) on a cluster and RPBE and ωB97M-V on a cluster": {"on_each_member's_sign": {"agree": 2, "disagree": 0}, "on_each_pair's_order": {"agree": 1, "disagree": 0}}, "all methods": {"on_each_member's_sign": {"agree": 2, "disagree": 0}, "on_each_pair's_order": {"agree": 1, "disagree": 0}}, "HSE06-D3(BJ) against r²SCAN+rVV10": {"on_each_member's_sign": {"agree": 2, "disagree": 0}, "on_each_pair's_order": {"agree": 1, "disagree": 0}, "mean_difference": -0.08, "mean_absolute_difference_as_percent_of_the_mean_size": 5.6, "mean_absolute_difference_in_changes_between_members_as_percent_of_their_mean_size": 24.6}, "rev-vdW-DF2 against r²SCAN+rVV10": {"on_each_member's_sign": {"agree": 2, "disagree": 0}, "on_each_pair's_order": {"agree": 1, "disagree": 0}, "mean_difference": -0.255, "mean_absolute_difference_as_percent_of_the_mean_size": 9.4, "mean_absolute_difference_in_changes_between_members_as_percent_of_their_mean_size": 7.4}, "CCSD(T) on a cluster against r²SCAN+rVV10": {"on_each_member's_sign": {"agree": 2, "disagree": 0}, "on_each_pair's_order": {"agree": 1, "disagree": 0}, "mean_difference": 0.075, "mean_absolute_difference_as_percent_of_the_mean_size": 5.4, "mean_absolute_difference_in_changes_between_members_as_percent_of_their_mean_size": 23.8}, "RPBE against r²SCAN+rVV10": {"on_each_member's_sign": {"agree": 2, "disagree": 0}, "on_each_pair's_order": {"agree": 1, "disagree": 0}, "mean_difference": -0.265, "mean_absolute_difference_as_percent_of_the_mean_size": 9.8, "mean_absolute_difference_in_changes_between_members_as_percent_of_their_mean_size": 23.8}, "ωB97M-V on a cluster against r²SCAN+rVV10": {"on_each_member's_sign": {"agree": 2, "disagree": 0}, "on_each_pair's_order": {"agree": 1, "disagree": 0}, "mean_difference": 0.07, "mean_absolute_difference_as_percent_of_the_mean_size": 4.4, "mean_absolute_difference_in_changes_between_members_as_percent_of_their_mean_size": 19.7}}}, {"quantity": "the reaction energy, in eV", "methods_and_checks": ["Plane-wave PAW DFT on slabs in the DFT code, with no zero-point terms. A learned potential proposed the structures, r²SCAN+rVV10 converged them, and any other method is a single point on those. This sort of step missed our check against measurements. Against 6 measured barriers to the desorption of H₂ from Si, Ge and diamond, and of HCl and HBr from Ge, with zero-point terms added and the lowest of our mechanisms for each, r²SCAN+rVV10 was off by 0.33 eV on average (15% of their mean size), and too high in 4. On the same structures the error was 0.34 eV (15%) in HSE06-D3(BJ), 0.43 eV (19%) in rev-vdW-DF2, 0.49 eV (21%) in RPBE. Of 8 differences over 0.3 eV between those cases, r²SCAN+rVV10 had the right sign in 8, and was off by 0.63 eV (39%) on average. Most of the references rest on desorption peaks with an assumed prefactor, and are uncertain by about 15%. The largest misses, on diamond, are each for one mechanism. RPBE has no dispersion term, so can put a state that dispersion binds, as it does a large adsorbed molecule, far too high. The methods' agreement is therefore also counted without it. A value “on a cluster” is a hybrid's on the slab, corrected to the named method on a cluster that is cut from it, and so isn't independent of that hybrid's."], "members": [{"member": "Ge, at two bonded surface atoms (Ge–F and Ge–H)", "r²SCAN+rVV10": 1.83, "CCSD(T) on a cluster": 1.71, "HSE06-D3(BJ)": 1.66, "rev-vdW-DF2": 1.4, "RPBE": 1.18, "ωB97M-V on a cluster": 1.82}, {"member": "Si, at two bonded surface atoms (Si–F and Si–H)", "r²SCAN+rVV10": 3.31, "CCSD(T) on a cluster": 3.19, "HSE06-D3(BJ)": 3.08, "rev-vdW-DF2": 3.01, "RPBE": 2.72, "ωB97M-V on a cluster": 3.26}], "agreement": {"margin": 0.03, "all methods but CCSD(T) on a cluster and RPBE and ωB97M-V on a cluster": {"on_each_member's_sign": {"agree": 2, "disagree": 0}, "on_each_pair's_order": {"agree": 1, "disagree": 0}}, "all methods": {"on_each_member's_sign": {"agree": 2, "disagree": 0}, "on_each_pair's_order": {"agree": 1, "disagree": 0}}, "HSE06-D3(BJ) against r²SCAN+rVV10": {"on_each_member's_sign": {"agree": 2, "disagree": 0}, "on_each_pair's_order": {"agree": 1, "disagree": 0}, "mean_difference": -0.2, "mean_absolute_difference_as_percent_of_the_mean_size": 7.8, "mean_absolute_difference_in_changes_between_members_as_percent_of_their_mean_size": 4.1}, "rev-vdW-DF2 against r²SCAN+rVV10": {"on_each_member's_sign": {"agree": 2, "disagree": 0}, "on_each_pair's_order": {"agree": 1, "disagree": 0}, "mean_difference": -0.365, "mean_absolute_difference_as_percent_of_the_mean_size": 14.2, "mean_absolute_difference_in_changes_between_members_as_percent_of_their_mean_size": 8.8}, "CCSD(T) on a cluster against r²SCAN+rVV10": {"on_each_member's_sign": {"agree": 2, "disagree": 0}, "on_each_pair's_order": {"agree": 1, "disagree": 0}, "mean_difference": -0.12, "mean_absolute_difference_as_percent_of_the_mean_size": 4.7, "mean_absolute_difference_in_changes_between_members_as_percent_of_their_mean_size": 0.0}, "RPBE against r²SCAN+rVV10": {"on_each_member's_sign": {"agree": 2, "disagree": 0}, "on_each_pair's_order": {"agree": 1, "disagree": 0}, "mean_difference": -0.62, "mean_absolute_difference_as_percent_of_the_mean_size": 24.1, "mean_absolute_difference_in_changes_between_members_as_percent_of_their_mean_size": 4.1}, "ωB97M-V on a cluster against r²SCAN+rVV10": {"on_each_member's_sign": {"agree": 2, "disagree": 0}, "on_each_pair's_order": {"agree": 1, "disagree": 0}, "mean_difference": -0.03, "mean_absolute_difference_as_percent_of_the_mean_size": 1.2, "mean_absolute_difference_in_changes_between_members_as_percent_of_their_mean_size": 2.7}}}]}